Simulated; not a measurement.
{"formula": "SrAlCr2O8", "space_group": "Cm", "property": "Bader charges", "method": {"name": "r²SCAN+U (U = 1 eV on Cr), with Bader's analysis of the density", "program": "our DFT code", "known_error": "In our tests on over 100 crystals, our DFT code's and VASP's mean charges of an element differed by 0.01 e in the median, and by about 0.3 e at most, in perchlorates, where our DFT code's match a calculation with all the electrons."}, "notes": ["Sites are numbered by element in the order of the structure's list, and are given only where an element's atoms differ by 0.05 e or more.", "A Bader charge is not an oxidation state: in a salt it's usually smaller, and in an alloy it also counts how the atoms share the space.", "Our own script averages the atoms' charges, and gives any maximum of the density on a bond between two like atoms of a non-metal or metalloid to those atoms.", "Electrons between the atoms, as in an electride, count as an atom's unless the density has a maximum there.", "The remaining notes are on the crystal's structure and ground state.", "r²SCAN+U can choose the wrong magnetic order, or give one to a crystal that really has none."], "caution": "The crystal's structure or ground state is in some doubt; see the notes after the results.", "values": {"mean_charges_e": {"Sr": 1.7, "Al": 2.61, "Cr": 2.18, "O": -1.08}, "charges_of_unlike_sites_e": {"O1": -1.14, "O2": -0.91, "O3": -0.92, "O4": -1.14, "O5": -1.15, "O6": -1.13}, "mean_basin_volumes_Å3": {"Sr": 17.0, "Al": 3.1, "Cr": 7.4, "O": 15.8}}, "structure": {"cell": {"a": 9.202, "b": 5.311, "c": 6.693, "beta": 90.02}, "sites": [["Sr", "2a", 0, 0, 0], ["Al", "2a", 0.0142, 0, 0.5014], ["Cr", "2a", 0.3467, 0, 0.2511], ["Cr", "2a", 0.6795, 0, 0.7507], ["O", "2a", 0.1725, 0, 0.3227], ["O", "2a", 0.3566, 0, 0.0085], ["O", "2a", 0.691, 0, 0.9936], ["O", "2a", 0.8511, 0, 0.6684], ["O", "4b", 0.0909, 0.2403, 0.6772], ["O", "4b", 0.4316, 0.2599, 0.3296]], "relaxed_in": "r²SCAN+U (U = 1 eV on Cr)", "starting_structure": "a calculated one from the Alexandria database"}, "ground_state": {"method": "r²SCAN+U", "program": "our DFT code", "energy_above_hull_meV_per_atom": 98, "magnetic_order": "ferromagnetic"}, "notes_on_the_results": {"notes": ["The remaining notes are on the crystal's structure and ground state.", "The crystal's relaxation began in space group P-3m1 with 12 atoms in the primitive cell, and didn't keep that symmetry.", "The ground state's Fermi level lies about 0.2 eV above a gap of about 1.9 eV, with 1 electron between them for every 12 atoms.", "The crystal comes out as a metal with its U, which suits insulators: a U favours moments, and an order of charges or orbitals that would open a gap can be missed."]}, "run_times": {"this_property": ["Our DFT code, r²SCAN+U single point with Bader charges (12 atoms, 576 k-points, spin-polarised): 46 s on 16 vCPUs (AMD EPYC)."]}}